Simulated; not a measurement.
{"property": "binding energies and charge levels of a defect pair", "host": "germanium", "formula": "Ge", "space_group": "Fd-3m", "defect": "In on a site of Ge next to In on a site of Ge", "symbol": "In_Ge–In_Ge", "method": "The defects' values and the gaps are calculated by DFT, and not measured. The main ones are the hybrid HSE06's, with r²SCAN's beside them where those were obtained. The program is the DFT code, a plane-wave PAW code, at 420 eV, with one mean-value k-point in each supercell. In every functional the cell is held at r²SCAN's lattice, and the host's sites and the distances between them are r²SCAN's. At each charge r²SCAN relaxed many starts in the small cell (sites, bonds made or broken, spins and random moves), and the best of those in the main cell. HSE06 then relaxed the best few at the charges that might be stable, with further starts where a carrier might settle on one atom. In the main cell the lowest states' energies add r²SCAN's change from that k-point to a 2×2×2 mesh. Charged cells have Kumagai and Oba's correction (Phys. Rev. B 89, 195205), by our own code, with the static permittivity. Band edges are the perfect crystal's in the same functional, a hybrid's from a coarse mesh plus r²SCAN's change to a fine one, and they aren't shifted to the measured gap. As a check of the size, r²SCAN's lowest structures were relaxed again in the large cell. There is no spin–orbit coupling, dispersion term or vibrational energy. Each run's spin is collinear and fixed. Open shells with no net spin were tried only on dangling bonds in a covalent crystal, or where some moments had turned over by themselves. Holes on separate anions were mostly tried only with parallel spins, so their net spin is undecided.", "known_error": "Against 60 measured levels of pairs, most of them in Si and none a deep one in an oxide, this method's HSE06 missed by 0.09 eV on average and by at most 0.42, so close levels or spins may be in the wrong order, and 14 of the 60 came out metastable or at or beyond a band's edge. Against 18 measured binding energies HSE06 missed by 0.21 eV on average and by at most 0.74, nearly always binding too strongly. Other functionals' values weren't checked against measurements. Levels in wide-gap oxides and nitrides are probably less sure, since they move with the share of exact exchange. The large cell moved about 95% of r²SCAN's levels and bindings by 0.09 eV or less, though it tends to move a layered host's further. Searching 61 defects again, with three times the random moves, found a lower state in HSE06 for 5 of them, by 0.2 to 0.5 eV, and at 7 of 183 stable charges.", "definitions": "The two parts are nearest neighbours of their kinds of site, and an interstitial lies beside its partner or on an atom beside it. A binding energy is the separate parts' energy less the pair's, so it's positive where they attract. At a fixed charge the parts share it in the cheapest way that their counted states allow, which may leave a hole (h⁺) or an electron (e⁻) to the crystal. At a given Fermi level each has its own stable charge, and electrons come and go at that level. A neutral defect is the lowest of its neutral state and its charged ones with their carriers given to the crystal, at the band's edge or self-trapped. Each charge has the lowest sites, shape and spin that were found for it, so a level may join states on unlike sites. Levels are thermodynamic. Stable charges, structures and unlabelled values are HSE06's. A level at or just beyond an edge is of a localised state, and may lie inside the real gap, above all where HSE06's is too narrow. Another functional's values are for the same charges, from its own valence band, and may lie outside its own gap. They're left out where no such state was obtained in it, or its lowest isn't counted. A state isn't counted if a carrier has over 30% of its weight spread on the far half of the atoms, so shallow, hydrogen-like levels are missing, and such a donor or acceptor shows as charged across the gap. Nor is one in which the host breaks down at an extreme charge, by joining its anions with more holes than the parts bring or by further atoms leaving their sites, though most that have a milder charge's shape do count, as do most pairs with v_O at +2. Such states weren't searched in full. A state's energy is its cell's less the perfect cell's, with its electrons exchanged at the valence band's top and no reservoir for its atoms. Its nearest atoms are in Å from its middle. An atom's moment is the spin in its share of the cell, which can be a neighbour's dangling bond's. A small v is a vacancy.", "notes_with_values_in_HSE06_unless_they_name_another_method": [], "band_gap_eV": {"HSE06": 0.75, "r2SCAN": 0.35}, "binding_energies": {"at_fixed_charge": [{"reaction": "In_Ge(-1) + In_Ge(-1) + 2 h⁺ → In_Ge–In_Ge(0)", "binding_eV": {"HSE06": 0.13}}, {"reaction": "In_Ge(-1) + In_Ge(-1) + h⁺ → In_Ge–In_Ge(-1)", "binding_eV": {"HSE06": -0.14}}, {"reaction": "In_Ge(-1) + In_Ge(-1) → In_Ge–In_Ge(-2)", "binding_eV": {"HSE06": -0.7, "r2SCAN": -0.7, "r2SCAN_in_the_large_cell": -0.67}}], "by_fermi_level_in_HSE06": [{"fermi_level": "the valence band's top", "reaction": "In_Ge(-1) + In_Ge(-1) → In_Ge–In_Ge(0) + 2 e⁻", "binding_eV": {"HSE06": 0.13}}, {"fermi_level": "mid-gap", "reaction": "In_Ge(-1) + In_Ge(-1) → In_Ge–In_Ge(-1) + e⁻", "binding_eV": {"HSE06": -0.51}}, {"fermi_level": "the conduction band's bottom", "reaction": "In_Ge(-1) + In_Ge(-1) → In_Ge–In_Ge(-2)", "binding_eV": {"HSE06": -0.7}}], "between_neutral_defects_in_HSE06": {"binding_eV": {"HSE06": 0.13}, "with_their_carriers_in_the_crystal": ["In_Ge(-1)"]}, "further_apart_in_r2SCAN": {"charge": -2, "about": "Some pairings beyond nearest neighbours, on the nearest pair's kinds of site, each relaxed once at its spin, with no search. A negative energy means that it's bound more strongly.", "pairings": [{"sites_apart_Å": 4.01, "energy_above_the_nearest_pair_eV": {"r2SCAN": -0.45}}, {"sites_apart_Å": 4.71, "energy_above_the_nearest_pair_eV": {"r2SCAN": -0.57}}, {"sites_apart_Å": 5.68, "energy_above_the_nearest_pair_eV": {"r2SCAN": -0.56}}]}}, "stable_charges_in_HSE06": [0, -1, -2], "charge_transition_levels": [{"transition": "(0/-1)", "above_valence_band_eV": {"HSE06": 0.27, "r2SCAN": 0.13, "r2SCAN_in_the_large_cell": 0.17}, "below_conduction_band_in_HSE06_eV": 0.48}, {"transition": "(-1/-2)", "above_valence_band_eV": {"HSE06": 0.56, "r2SCAN": 0.43, "r2SCAN_in_the_large_cell": 0.43}, "below_conduction_band_in_HSE06_eV": 0.18}], "parts_alone": {"In_Ge": {"stable_charges_in_HSE06": [-1], "charge_transition_levels": []}}, "states": [{"method": "HSE06, with r²SCAN's change to the finer mesh in its energy", "charge": 0, "stable_for_fermi_levels_eV": [0.0, 0.27], "net_spin_μB": 0, "structure": "One In lies on a 4-fold site of Ge, with 3 Ge at 2.54 to 2.55 Å and 1 In at 2.98 Å. One In lies on a 4-fold site of Ge, with 3 Ge at 2.54 to 2.55 Å and 1 In at 2.98 Å. Those two atoms are 2.98 Å apart.", "energy_eV": {"HSE06": -2609.943}, "of_which_Kumagai_Oba_correction_eV": 0, "nearest_atoms": ["In 0.87 0.87 0.85", "In -0.87 -0.87 -0.85", "Ge -2.20 -2.20 0.86", "Ge 2.20 2.20 -0.86", "Ge -0.87 2.18 2.17", "Ge 0.87 -2.18 -2.17", "Ge -2.18 0.88 -2.17", "Ge 2.18 -0.87 2.17"]}, {"method": "HSE06, with r²SCAN's change to the finer mesh in its energy", "charge": -1, "stable_for_fermi_levels_eV": [0.27, 0.56], "net_spin_μB": 1, "structure": "One In lies on a 4-fold site of Ge, with 3 Ge at 2.55 Å and 1 In at 2.78 Å. One In lies on a 4-fold site of Ge, with 3 Ge at 2.55 Å and 1 In at 2.78 Å. Those two atoms are 2.78 Å apart. Its largest moments, in μB, are 0.22 on In and 0.22 on In.", "energy_eV": {"HSE06": -2609.673}, "of_which_Kumagai_Oba_correction_eV": 0.042, "nearest_atoms": ["In 0.80 0.81 0.80", "In -0.80 -0.81 -0.80", "Ge -2.20 -2.20 0.82", "Ge 2.20 2.20 -0.81", "Ge 0.82 -2.19 -2.19", "Ge -0.82 2.20 2.19", "Ge -2.19 0.82 -2.19", "Ge 2.20 -0.82 2.19"]}, {"method": "HSE06, with r²SCAN's change to the finer mesh in its energy", "charge": -2, "stable_for_fermi_levels_eV": [0.56, 0.75], "net_spin_μB": 0, "structure": "One In lies on a 4-fold site of Ge, with 3 Ge at 2.54 to 2.55 Å and 1 In at 2.64 Å. One In lies on a 4-fold site of Ge, with 3 Ge at 2.54 to 2.55 Å and 1 In at 2.64 Å. Those two atoms are 2.64 Å apart.", "energy_eV": {"HSE06": -2609.109}, "of_which_Kumagai_Oba_correction_eV": 0.216, "nearest_atoms": ["In 0.77 -0.76 0.76", "In -0.77 0.76 -0.76", "Ge -2.20 2.21 0.76", "Ge -2.20 -0.76 -2.21", "Ge 2.20 0.76 2.21", "Ge 2.21 -2.21 -0.76", "Ge -0.76 -2.20 2.20", "Ge 0.76 2.20 -2.20"]}], "search": {"charges_tried": [-4, -3, -2, -1, 0, 1, 2], "r2SCAN_relaxations_in_the_small_cell": 194, "r2SCAN_relaxations_in_the_main_cell": 11, "HSE06_relaxations": 7}, "host_crystal": {"lattice": "relaxed in r²SCAN", "primitive_cell_Å": ["0.0000 2.8377 -2.8377", "-2.8373 -2.8377 0.0000", "0.0000 2.8377 2.8377"], "atoms_Å": ["Ge -2.1280 0.7094 -2.1283", "Ge -0.7093 2.1283 2.1283"], "static_permittivity_in_r2SCAN_xx_yy_zz": [17.6, 17.6, 17.6], "supercells": {"small": {"atoms": 64, "nearest_image_Å": 11.3}, "main": {"atoms": 216, "nearest_image_Å": 17.0, "matrix": [[3, 6, 3], [3, 0, 3], [3, 0, -3]], "k_point": [0.23, -0.23, -0.25]}, "large": {"atoms": 440, "nearest_image_Å": 23.7}}}, "run_times": ["search of many r²SCAN relaxations, four at a time, in the small cell, 9 runs (64 atoms): 600 to 1,350 s each on 16 vCPUs (AMD EPYC).", "r²SCAN relaxation, in the main cell: 79 s on 32 vCPUs (AMD EPYC).", "r²SCAN relaxation, in the main cell, 14 runs: 6 to 10 s each on one H100.", "HSE06 band edges, in the primitive cell (2 atoms): 10 s on 32 vCPUs (AMD EPYC).", "r²SCAN band edges, in the primitive cell, 2 runs (2 atoms): 6 to 20 s each on 32 vCPUs (AMD EPYC).", "HSE06 relaxation, in the main cell, 8 runs: 16 to 43 s each on one H100.", "r²SCAN single point, in the main cell on 2×2×2 k-points: 239 s on 32 vCPUs (AMD EPYC).", "r²SCAN single point, in the main cell on 2×2×2 k-points, 9 runs: 11 to 20 s each on one H100.", "r²SCAN single point, in the main cell, 3 runs: 5 to 7 s each on one H100.", "r²SCAN relaxation, in the large cell, 4 runs: 14 to 31 s each on one H100."]}